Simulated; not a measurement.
{"property": "capture of carriers at a defect's level", "host": "β-Si₃N₄", "formula": "Si3N4", "space_group": "P6_3/m", "defect": "P on a site of N", "symbol": "P_N", "level": "(-1/-2)", "lies_on": "site 2 of N's 2 kinds (3 Si at a mean 1.74 Å in the crystal)", "method": "Every value is calculated by DFT, and not measured, in our plane-wave PAW DFT code. Each is under its method's name: the screened hybrid HSE06; DD-r²SCAN, which is r²SCAN with a share of 1/ε∞ = 0.248 of unscreened exact exchange; the middle-range hybrid HISS; or plain r²SCAN, whose gap is too narrow. The cell has 168 sites, on r²SCAN's lattice, with one mean-value k-point and smooth cutoffs centred on 480 eV (HSE06 and HISS) and 510 eV (DD-r²SCAN and r²SCAN). Each charge's start came from a search of many sites, shapes and spins in r²SCAN and HSE06. HSE06 relaxed those starts. To find two states that a downhill path joins, one charge's structure is then given the other charge and relaxed. Each method relaxed both states at those spins, and followed each along the line through the minima, with closed shells kept unpolarised. Lower electronic states were searched for at both minima's structures, and not at the other points. The points take a looser SCF tolerance than the default, which moved a test's energy by under 0.2 meV. Where the carrier leaves its orbital on the defect, the difference of the two curves is extended as a straight line. Levels have Kumagai and Oba's correction (Phys. Rev. B 89, 195205), and count from that method's own band edges. The ions beyond the cell are added, as a second vibration that a point charge displaces, to the relaxation energies, Huang–Rhys factors, light, barriers and cross-sections. Cross-sections follow Alkauskas, Yan and Van de Walle (Phys. Rev. B 90, 075202), on each method's anharmonic curves. All take HSE06's electron–phonon coupling with the bands within 26 meV of the edge, uncorrected for the cell's charge, and a point charge's Sommerfeld factor at HSE06's harmonic mean mass. That analysis is by our own code. There is no spin–orbit coupling, dispersion term, vibrational entropy or narrowing of the gap by vibrations.", "lab_check": {"result": "This kind missed most of the marks that were set before it was compared with measurements. Only its levels passed. The figures are HSE06's, mostly for Si, Ge and GaN, and no gate oxide or silicon nitride was checked.", "levels": "Passed in HSE06 and DD-r²SCAN, and missed in the other two. 55 of 57 were found, and missed by 0.13 eV on average (10% of the gap), and by up to 0.67. DD-r²SCAN's missed by 0.13, HISS's by 0.18 and r²SCAN's by 0.28. Differences within a host missed by 0.14 eV, which is 90% of their mean size, though those over 0.2 eV had the right sign in 93% of pairs. The only three in oxides (Ga₂O₃ and ZnO) were all about 0.4 eV too shallow (34 to 71% of their depth). HSE06's gaps of GaN and AlN are 8% too narrow, and the other hybrids' 5 to 16% too wide. Oxides' gaps may be further off.", "relaxation_energies": "Missed. 20 were too large by 0.17 eV on average (53% of the measured mean), as an offset and not a factor, and the other hybrids' were larger still. In GaN about 0.07 eV of that comes from how the measured ones are defined. Changes within a host were good to 28%, and those over 0.1 eV had the right sign in 96% of pairs. Ten phonon energies were 37% too low, largely as they leave out the ions beyond the cell.", "light": "Missed. All 16 energies were too low, by 0.45 eV on average (17%; DD-r²SCAN's missed by 12% and HISS's by 11%) and by up to 1.3 in ZnO, though changes over 0.2 eV within a host all had the right sign. Ten widths in GaN were within 11% on average, but their order was unreliable.", "cross_sections": "Missed badly. 30 of 44 got a value. The 16 that release under three times their relaxation energy were off by a median factor of 10, and by up to 10⁵. The other 14 were off by a median factor of about 6,000, and by up to 10¹⁰ or more, nearly all too low, as were all 7 at attractive centres.", "barriers": "Missed. The cross-sections' own had a value for only 11, which missed by 0.02 eV on average, or as much as their size. Of the 16 classical barriers on the curves, 8 were under 0.1 eV, and the rest were 0.12 to 2.3 eV. So a high barrier or a small cross-section here doesn't show that the real capture is slow."}, "known_error": "A random sample, of 69 levels of 25 defects, was repeated in HSE06 in a cell about twice as large, at one k-point. In gaps over 2 eV the levels moved by 0.3% of the gap on average, the relaxation energies by 1.5% of their mean and the barriers by 5% of theirs. In narrower gaps those were 1.3%, 7% and 27%, the last mostly in a few cases. Cross-sections typically moved under twofold, but at worst by over 10⁵ (in Ge). By the later, fuller set of those repeats, about one in nine distances between the minima, and one in seven Huang–Rhys factors, moved by 10% or more. Searching 26 crossings in all coordinates changed their barriers by about 20% of their mean, and lowered 5 by over 0.1 eV. In a small cell, VASP's HSE06 repeated 172 sums of the two relaxation energies to 0.3% of their mean in the wider gaps, and to 0.5% in the narrower. In one more it ended in another electronic state, and was 55% higher. A barrier that rests on an extended curve is rough. Searching 47 defects again, with three times the random moves, found a state that was over 0.1 eV lower at 5 of their 154 stable charges (3%), all in oxides.", "definitions": "Q is the mass-weighted distance along the straight line from the higher charge's minimum (x = 0) to the lower's (x = 1). A charge's relaxation energy is its energy at the other's structure above its own minimum. Its phonon energy is from the cell's curvature along Q about that minimum, and its Huang–Rhys factor counts the phonons in its relaxation. A barrier on the curves is the least classical energy at which the two states meet, with the carrier at its band's edge. Tunnelling or a crossing off the line can make a real activation energy far lower, and a repulsive centre's field adds to it. Marcus's is (released − λ)²/4λ, for the mean relaxation energy λ, where the two are within twofold. A capture is inverted if it releases more than the final charge's relaxation energy. Light's energies are vertical ones, between the level and that band's edge. They're given where they lie in the gap and both charges keep the carrier on the defect, and don't show that it glows. A width is at half height, for a Gaussian. It takes one vibration along the line for all those in the cell, and so is narrower than they would give wherever soft and stiff ones both take part. A cross-section is for direct capture by many phonons alone, into one final structure, and is the coefficient over √(3kT/m), with the density-of-states mass. It leaves out capture through excited or hydrogen-like states, other vibrations, Auger capture and light, so a real one can be far larger. The carrier is taken to be in its band, though many oxides trap holes by themselves. A host's atom between the sites, with an empty site beside it, has sometimes just swung aside by about 1 Å, with its bonds whole. A small v is a vacancy.", "notes_with_values_in_HSE06_unless_they_name_another_method": ["Some of these results are doubtful; see the notes after them."], "band_gap_eV": {"HSE06": 5.77, "DD-r²SCAN": 6.95, "HISS": 6.62, "r²SCAN": 4.99}, "level_above_valence_band_eV": {"HSE06": 5.12, "DD-r²SCAN": 5.87, "HISS": 5.86, "r²SCAN": 4.55}, "distance_between_the_minima_u½Å": {"HSE06": 2.62, "DD-r²SCAN": 2.5, "HISS": 2.39, "r²SCAN": 2.64}, "longest_move_of_an_atom_Å": {"HSE06": 0.26, "DD-r²SCAN": 0.25, "HISS": 0.24, "r²SCAN": 0.27}, "part_of_each_relaxation_energy_from_ions_beyond_the_cell_eV": 0.21, "states": [{"charge": -1, "net_spin_μB": 1, "relaxation_energy_eV": {"HSE06": 1.9, "DD-r²SCAN": 1.98, "HISS": 2.01, "r²SCAN": 1.89}, "phonon_energy_meV": {"HSE06": 45, "DD-r²SCAN": 48, "HISS": 51, "r²SCAN": 45}, "Huang_Rhys_factor": {"HSE06": 39.0, "DD-r²SCAN": 38.0, "HISS": 37.0, "r²SCAN": 39.0}}, {"charge": -2, "net_spin_μB": 0, "structure_in_HSE06": "One P lies 0.66 Å from a 3-fold site of N, with 3 Si at 2.07 to 2.21 Å and 1 N at 2.67 Å. Of the host's other atoms, these have drawn together: Si–Si from 3.05 to 2.44 Å and Si–Si from 2.91 to 2.31 Å.", "relaxation_energy_eV": {"HSE06": 1.42, "DD-r²SCAN": 1.51, "HISS": 1.51, "r²SCAN": 1.34}, "phonon_energy_meV": {"HSE06": 50, "DD-r²SCAN": 52, "HISS": 54, "r²SCAN": 50}, "Huang_Rhys_factor": {"HSE06": 26.0, "DD-r²SCAN": 26.0, "HISS": 26.0, "r²SCAN": 24.0}}], "electron_capture": {"reaction": "P_N(-1) + e⁻ → P_N(-2)", "centre": "repulsive", "energy_released_eV": {"HSE06": 0.65, "DD-r²SCAN": 1.08, "HISS": 0.76, "r²SCAN": 0.44}, "barrier_on_the_curves_eV": {"DD-r²SCAN": 0.05}, "Marcus's_barrier_eV": {"HSE06": 0.15, "DD-r²SCAN": 0.06, "HISS": 0.14, "r²SCAN": 0.21}, "absorbed_light_that_frees_the_carrier_eV": {"HSE06": 2.55, "DD-r²SCAN": 3.06, "HISS": 2.77, "r²SCAN": 2.33}, "direct_multiphonon_cross_section_at_300_K_cm²": {"HSE06": 1.8e-19, "DD-r²SCAN": 1e-17, "HISS": 4e-19, "r²SCAN": 1.1e-20}, "its_range_among_the_hybrids_in_decades": 1.7, "in_HSE06": {"coupling_eV_per_u½Å": 0.049, "coupling_taken_at": "P_N(-2)", "Sommerfeld_factor_at_300_K": 0.0019, "coefficient_at_300_K_cm³_per_s": 2.5e-12, "cross_section_cm²": {"150 K": 3.9e-21, "450 K": 1.3e-18}, "its_activation_energy_near_300_K_eV": 0.14}}, "hole_capture": {"reaction": "P_N(-2) + h⁺ → P_N(-1)", "centre": "attractive", "energy_released_eV": {"HSE06": 5.12, "DD-r²SCAN": 5.87, "HISS": 5.86, "r²SCAN": 4.55}, "barrier_rests_on_an_extended_curve_in": "HSE06, DD-r²SCAN, HISS and r²SCAN", "barrier_on_the_curves_eV": {"DD-r²SCAN": "over 2.5", "HISS": "over 2.5"}, "Marcus's_barrier_eV": {"HSE06": 1.8, "DD-r²SCAN": 2.45, "HISS": 2.39, "r²SCAN": 1.34}, "emitted_light_eV": {"HSE06": 3.21, "DD-r²SCAN": 3.89, "HISS": 3.86, "r²SCAN": 2.66}, "its_width_at_0_K_eV": {"HSE06": 0.75, "DD-r²SCAN": 0.79, "HISS": 0.81, "r²SCAN": 0.75}, "doubts_on_the_cross_section": "An attractive centre often captures much faster through its hydrogen-like states.", "direct_multiphonon_cross_section_at_300_K_cm²": {"HSE06": "under 1e-24", "DD-r²SCAN": "under 1e-24", "HISS": "under 1e-24", "r²SCAN": 8.7e-23}, "in_HSE06": {"coupling_eV_per_u½Å": 0.027, "coupling_taken_at": "P_N(-1)", "Sommerfeld_factor_at_300_K": 41.0}}, "agreement_between_methods": {"the_level_lies": {"in the gap's upper half": "HSE06, DD-r²SCAN, HISS and r²SCAN"}, "the_lower_barrier_on_the_curves_is": {"the electron's": "HSE06, DD-r²SCAN, HISS and r²SCAN"}, "the_electron's_capture_is": {"not inverted": "HSE06, DD-r²SCAN, HISS and r²SCAN"}, "the_hole's_capture_is": {"inverted": "HSE06, DD-r²SCAN, HISS and r²SCAN"}, "range_of_λ_among_the_hybrids_as_percent_of_its_mean": 6}, "atoms_in_HSE06": {"orbital_that_takes_the_carrier": "By Löwdin's projections at x = 0.5 and one k-point, which can make like atoms differ, it has 27% on Si3 (mostly p), 15% on Si6 (mostly p), 11% on N2 (mostly p), 8% on N1 (mostly s), 6% on N4 (mostly s) and 5% on Si5 (mostly p), and 6% on the half of the atoms that is furthest from the defect.", "bonds_and_near_distances_that_change_most_Å_from_-1_to_-2": ["Si3–Si5 2.815 → 2.443", "Si3–Si6 2.448 → 2.314", "N3–Si5 1.746 → 1.841", "N6–Si6 1.801 → 1.877", "Si5–N5 1.722 → 1.793", "Si4–N1 1.725 → 1.665"], "columns": "atom | place at x = 0, in Å from the defect's middle | move to x = 1, in Å | moments at x = 0 and 1, in μB | Bader charges likewise", "nearest_atoms": ["P1 | 0.00 0.00 0.00 | 0.00 -0.02 0.04 | 0.01 0.00 | -2.01 -2.00", "Si1 | -1.52 1.41 -0.12 | 0.02 -0.01 0.00 | 0.00 0.00 | 3.05 3.04", "Si2 | 1.24 0.00 -1.69 | -0.02 -0.03 0.02 | 0.00 0.00 | 3.03 3.02", "Si3 | 1.34 -0.06 1.72 | 0.00 -0.12 0.07 | 0.28 0.00 | 2.65 1.92", "N1 | 1.53 -1.78 1.36 | 0.07 -0.04 -0.18 | 0.06 0.00 | -2.40 -2.42", "N2 | 0.22 0.62 2.88 | 0.02 0.12 0.01 | 0.11 0.00 | -2.49 -2.38", "Si4 | 1.44 -2.61 -0.15 | 0.03 -0.06 -0.09 | 0.02 0.00 | 3.18 3.19", "Si5 | 1.45 -2.65 2.82 | 0.03 0.26 0.00 | 0.03 0.00 | 3.19 3.05", "Si6 | 1.21 0.01 4.16 | 0.00 -0.09 -0.07 | 0.18 0.00 | 3.06 3.09", "N3 | 0.01 -3.63 2.79 | 0.02 0.11 -0.01 | 0.00 0.00 | -2.39 -2.37", "N4 | 1.36 -1.72 4.29 | -0.01 -0.03 0.16 | 0.05 0.00 | -2.41 -2.43", "N5 | 2.81 -3.69 2.83 | -0.02 0.09 0.01 | 0.00 0.00 | -2.40 -2.39", "N6 | 0.36 0.48 5.67 | 0.00 -0.01 0.00 | 0.00 0.00 | -2.38 -2.37"]}, "curves_in_HSE06": {"columns": "x | Q in u½Å | the cell's energy in eV above its own minimum, of P_N(-1) | of P_N(-2). Brackets mark a point that the curve leaves out, as one charge's electrons are changing their state there or before it, and a dash one that wasn't obtained.", "points": ["-1.23 | -3.22 | 2.592 | –", "-0.90 | -2.37 | 1.400 | (3.110)", "-0.60 | -1.56 | 0.604 | (2.322)", "-0.29 | -0.76 | 0.143 | (1.709)", "0.00 | 0.00 | 0.000 | 1.210", "0.25 | 0.65 | 0.103 | 0.798", "0.50 | 1.31 | 0.413 | 0.412", "0.75 | 1.96 | 0.939 | 0.117", "1.00 | 2.62 | 1.696 | 0.000", "1.28 | 3.36 | 2.841 | 0.185", "1.50 | 3.92 | (3.896) | 0.624", "1.73 | 4.52 | (5.030) | 1.421", "1.96 | 5.13 | – | 2.622"]}, "host_crystal": {"primitive_cell_Å": ["0.0000 0.0000 -2.9061", "3.8027 -6.5865 0.0000", "-7.6055 0.0000 0.0000"], "supercell_matrix": [[0, 2, 1], [0, 1, -1], [-4, -1, 0]], "nearest_image_Å": 13.2, "means_over_directions_in_r²SCAN": {"optical_permittivity": 4.02, "static_permittivity": 7.75, "mean_longitudinal_optical_phonon_meV": 130}, "masses_of_one_band_and_valley_in_HSE06": {"electron": {"density_of_states": 0.71, "harmonic_mean": 0.47}, "hole": {"density_of_states": 1.0, "harmonic_mean": 0.96}}}, "notes_on_the_results": {"notes_with_values_in_HSE06_unless_they_name_another_method": ["P_N(-1) is never the lowest charge (a negative U), by at least 0.21 eV: 0 and -2 are equal at 5.10 eV from the valence band's edge.", "This P_N(-2) lies 0.23 eV above the lowest that was found at that charge, and so is metastable. The level between the two charges' lowest states is at 4.89 eV from the valence band's edge."]}, "run_times": ["HSE06 relaxation and search for lower electronic states in our DFT code, 4 runs (168 atoms): 19 to 35 s each on one H100.", "HSE06 in our DFT code: both charges' relaxations, the points of both curves, and the searches for lower electronic states (168 atoms): 145 s on one H100.", "HSE06 relaxation of the perfect supercell, and band edges in the primitive cell, in our DFT code (168 atoms): 27 s on one H200.", "HSE06 electron–phonon couplings with the band edges in our DFT code (168 atoms): 111 s on one H100.", "DD-r²SCAN in our DFT code: both charges' relaxations, the points of both curves, and the searches for lower electronic states (168 atoms): 151 s on one H100.", "DD-r²SCAN relaxation of the perfect supercell, and band edges in the primitive cell, in our DFT code (168 atoms): 17 s on one H200.", "HISS in our DFT code: both charges' relaxations, the points of both curves, and the searches for lower electronic states (168 atoms): 209 s on one H100.", "HISS relaxation of the perfect supercell, and band edges in the primitive cell, in our DFT code (168 atoms): 37 s on one H200.", "r²SCAN in our DFT code: both charges' relaxations, the points of both curves, and the searches for lower electronic states (168 atoms): 723 s on 32 vCPUs (AMD EPYC).", "r²SCAN relaxation of the perfect supercell, and band edges in the primitive cell, in our DFT code (168 atoms): 12 s on 32 vCPUs (AMD EPYC)."]}